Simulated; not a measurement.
{"formula": "CuFeO2", "space_group": "R-3m", "property": "relaxed structure and ground state", "method": {"name": "r²SCAN0", "program": "dft", "in_general": "The crystal is relaxed with density functional theory in a plane-wave PAW code, using r²SCAN0, a hybrid of r²SCAN with a quarter of exact exchange, with spin. DFT starts from a learned potential's guess (PET-MAD or PET-OMat) where that lies near the starting structure, and from the starting structure too where the guess goes far. A few collinear magnetic orders are tried wherever a moment survives, and the relaxation keeps the starting symmetry unless such an order lowers it. All this is at 0 K, for perfectly ordered crystals, without zero-point energy, spin–orbit coupling, a Hubbard U or long-range dispersion forces. Here r²SCAN relaxes each crystal first and searches its magnetic orders. r²SCAN0 then relaxes it again on a coarser k-mesh, and its energy is corrected to the usual mesh by the change that r²SCAN shows between the two. In HSE06, where we tested it, that leaves an error of about 2 meV per atom in an insulator, and up to 20 in a metal. Where both functionals give a crystal no moments and a gap of over 0.15 eV, and r²SCAN shows that the coarser mesh displaces its structure, that is corrected in the same way."}, "structure": {"cell": {"a": 3.018, "c": 17.101}, "sites": [["Cu", "3a", 0, 0, 0], ["Fe", "3b", 0, 0, 0.5], ["O", "6c", 0, 0, 0.107]], "relaxed_in": "r²SCAN0", "starting_structure": "a measured one from the Crystallography Open Database", "before_relaxation": {"space_group": "R-3m", "cell": {"a": 3.035, "c": 17.166}, "sites": [["Cu", "3a", 0, 0, 0], ["Fe", "3b", 0, 0, 0.5], ["O", "6c", 0, 0, 0.104]]}}, "values": {"volume_Å3_per_atom": 11.24, "density_g_per_cm3": 5.59, "formation_energy_eV_per_atom": -1.518, "band_gap_eV": 2.98, "least_direct_gap_eV": 2.98, "magnetic_order": "antiferromagnetic", "net_spin_moment_μB_per_formula_unit": 0.0, "largest_atomic_spin_moment_μB": 4.12}, "measured": ["Measured at an unlisted temperature: a = 3.035 Å and c = 17.166 Å (Solid State Sciences 5, 1239, 2003; COD 1533117). The relaxed volume is 1.5% smaller. In the measured cell, the relaxed fractional coordinates put every atom within 0.06 Å of its measured place."], "notes_on_the_results": {"notes": ["Relaxed CuFeO₂: space group R-3m, 4 atoms in the primitive cell, 11.24 Å³ per atom, 5.59 g/cm³", "Neighbours: Cu has 2 O at 1.83 Å (180° apart). Fe has 6 O at 2.02 Å [FeO₆ octahedron, angles 83 to 97°]. O has 1 Cu at 1.83 Å and 3 Fe at 2.02 Å. The shortest Cu–Cu distance is 3.02 Å, Fe–Fe 3.02 Å and Cu–Fe 3.34 Å.", "Formation energy: −1.518 eV per atom, from fcc Cu (space group Fm-3m), ferromagnetic bcc Fe (space group Im-3m) and O₂ molecules.", "Magnetism: antiferromagnetic, with no net moment. Spins are parallel out to 5.23 Å, and opposed in all of the Fe–Fe pairs at 5.96 Å and in none at 6.04 Å. The spins form alternating (001) layers, 5.7 Å apart. The moments within atomic spheres, whose radii are about 0.4 of each atom's shortest bond and so grow with it, are Fe ±4.12, O ±0.27 μB. The orders were searched in r²SCAN and in r²SCAN with a U, and the latter's best with opposed spins was then relaxed in r²SCAN0, as were parallel spins. In r²SCAN0 it lies 1.8 meV per Fe below them. In r²SCAN itself, the best order with opposed spins lies 34 meV per Fe below parallel spins.", "r²SCAN had relaxed the crystal to 11.32 Å³ per atom.", "Band gap (r²SCAN0): 2.98 eV, direct. That is in the zone of the magnetic cell, which is twice as large as the crystal's primitive cell and folds its bands. On this structure r²SCAN's gap is 0.61 eV, and its least direct gap is 0.63 eV."]}, "run_times": {"this_calculation": ["r²SCAN single point, 16 runs: from 1 s (4 atoms, 256 k-points, light settings) to 38 s (16 atoms, 64 k-points, spin-polarised, light settings) on 4 vCPUs, summing to 4.4 min.", "r²SCAN single point, 4 runs (spin-polarised): from 8 s (8 atoms, 432 k-points) to 28 s (16 atoms, 216 k-points) on 16 vCPUs (AMD EPYC), summing to 65 s.", "r²SCAN relaxation (4 atoms, 400 k-points, spin-polarised, 5 steps): 21 s on 4 vCPUs (AMD EPYC).", "r²SCAN relaxation, 2 runs (spin-polarised, 7 steps): 19 s (8 atoms, 200 k-points) and 61 s (16 atoms, 120 k-points) on 16 vCPUs (AMD EPYC).", "r²SCAN+U single point, 14 runs: from 6 s (4 atoms, 196 k-points, light settings) to 80 s (16 atoms, 64 k-points, spin-polarised, light settings) on 4 vCPUs (Intel Xeon), summing to 7.1 min.", "r²SCAN0 single point, 4 runs (spin-polarised): from 27 s (4 atoms, 256 k-points) to 2.7 min (16 atoms, 64 k-points) on 16 vCPUs, summing to 6.3 min.", "PBEsol+U single point, 2 runs (spin-polarised): 2 s (4 atoms, 50 k-points) and 7 s (16 atoms, 16 k-points) on 4 vCPUs (AMD EPYC).", "r²SCAN0 single point, 3 runs (8 atoms, spin-polarised): from 42 s (128 k-points) to 13 min (100 k-points) on 16 vCPUs (Intel Xeon), summing to 16 min.", "PBEsol+U single point (8 atoms, 25 k-points, spin-polarised): 2 s on 4 vCPUs (Intel Xeon).", "r²SCAN0 relaxation (8 atoms, 128 k-points, spin-polarised, 5 steps): 4.2 min on 16 vCPUs (Intel Xeon).", "r²SCAN single point, 2 runs (8 atoms, spin-polarised): 7 s (128 k-points) and 12 s (432 k-points) on 4 vCPUs (Intel Xeon).", "r²SCAN0 relaxation, 2 runs (spin-polarised, 5 steps): 89 s (4 atoms, 256 k-points) and 9.9 min (16 atoms, 64 k-points) on 16 vCPUs (AMD EPYC).", "r²SCAN single point with band energies, 2 runs (8 atoms, 432 k-points, spin-polarised): 15 s (bands at 32 k-points) and 54 s (bands at 162 k-points) on 4 vCPUs (Intel Xeon).", "r²SCAN0 single point with band energies (8 atoms, 100 k-points, bands at 2 k-points, spin-polarised): 23 min on 16 vCPUs (Intel Xeon).", "Together these used 18 vCPU-hours."]}}